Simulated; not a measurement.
{"formula": "LiSc2Cl6", "space_group": "R3", "property": "band gap", "method": {"name": "HSE06, without phonons or spin–orbit coupling", "program": "dft", "known_error": "We have no test on such magnets, and in our tests on 44 magnetic insulators of 3d metals HSE06 missed the measured gap by 0.7 eV on average."}, "notes": ["Coordinates of k are in the reciprocal axes of the conventional cell.", "The remaining notes are on the crystal's structure and ground state.", "r²SCAN can choose the wrong magnetic order, or give one to a crystal that really has none."], "caution": "The crystal's structure or ground state is in some doubt; see the notes after the results.", "values": {"band_gap_eV": 1.78, "gap_type": "direct", "valence_top_at": "zone-boundary point k = (0, 0, 1.5)", "conduction_bottom_at": "zone-boundary point k = (0, 0, 1.5)", "least_direct_gap_eV": 1.78, "sizes_of_the_largest_moments_within_atomic_spheres_μB": {"Sc": 0.36}}, "structure": {"cell": {"a": 6.416, "c": 17.516}, "sites": [["Li", "3a", 0, 0, 0], ["Sc", "3a", 0, 0, 0.329], ["Sc", "3a", 0, 0, 0.5012], ["Cl", "9b", -0.0028, 0.3336, 0.2497], ["Cl", "9b", 0.0236, 0.6788, 0.081]], "relaxed_in": "r²SCAN", "starting_structure": "a calculated one from the Alexandria database"}, "ground_state": {"method": "r²SCAN", "program": "dft", "energy_above_hull_meV_per_atom": 0, "band_gap_eV": 0.93, "magnetic_order": "ferromagnetic", "kind_of_order_is_decided_in_this_method": false}, "notes_on_the_results": {"notes": ["Both edges belong to the majority spin.", "The remaining notes are on the crystal's structure and ground state.", "The magnetic order is undecided, since the lowest states are too close to rank with confidence.", "The gap depends on the order: in r²SCAN and on the same k-points, another state, with opposed spins and no net moment, has a gap that is 0.07 eV wider."]}, "run_times": {"this_property": ["HSE06 single point with band energies (9 atoms, 50 k-points, bands at 6 k-points, spin-polarised): 1.8 min on 16 vCPUs (Intel Xeon)."]}}